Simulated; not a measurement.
{"formula": "Cu2CdGeS4", "space_group": "Pmn2_1", "property": "point defect", "of": {"defect": "Ge on Cu's site"}, "method": {"name": "r²SCAN supercell at one k-point, searched from several starting structures in PBEsol, corrected for its size, and set against HSE06's band edges", "program": "VASP 6.6.1, with our DFT code for the band edges and the permittivity, and pydefect 0.10.1 for the correction", "known_error": "This sort of defect wasn't checked systematically, but donors' levels deeper than 0.1 eV were 0.4 eV from measured ones on average, and anion vacancies' 0.6 eV; formation energies were 0.5 eV off for Schottky and Frenkel pairs, nearly all in halides, and a like calculation of neutral oxygen vacancies was 0.8 eV off."}, "notes": ["Charges from +3 to +1 were calculated, in a supercell of 64 atoms whose images lie 11.9 Å apart. There, at one mean-value k-point, away from Γ, VASP relaxed nine defect structures with PBEsol, and then, with r²SCAN, the best at each charge that the defect held. A relaxation stops, often at its first step in the second functional, once it is predicted to gain under 4 meV more in the first or 8 meV in the second, and that gain is counted. One that runs out of steps may have up to 50 meV left. The size correction (after Kumagai and Oba) uses a static permittivity of 9.8 to 10.7 by axis.", "The remaining notes are on the crystal's structure and ground state.", "r²SCAN puts Cu's and Ag's filled d levels too high, so such a compound's gap is typically 0.6 to 1.1 eV too narrow, and can close."], "caution": "Some of these results are doubtful; see the notes after them.", "values": {"host_band_gap_eV": 1.67, "stable_charges": [2, 1, 0], "further_charges_may_be_stable": true, "transition_levels": [{"charges": "+2/+1", "above_valence_band_eV": 0.07, "below_conduction_band_eV": 1.6}, {"charges": "+1/0", "above_valence_band_eV": 1.65, "below_conduction_band_eV": 0.02, "kind": "shallow donor"}], "formation_energy_with_fermi_level_at_valence_band_top_eV": {"+3": 0.76, "+2": 0.71, "+1": 0.78, "0": 2.43}, "formation_energy_with_fermi_level_in_mid_gap_eV": 1.61, "growth_for_these_energies": {"favours_the_defect": "most", "chemical_potentials_from_elements_at_0_K_eV": {"Ge": 0.0, "Cu": -0.36}, "in_equilibrium_with": ["elemental Ge", "solid Cd₂GeS₄ (structure by analogy)", "solid GeS₂ from the Materials Project"]}, "opposite_growth": {"chemical_potentials_from_elements_at_0_K_eV": {"Ge": 0.0, "Cu": -0.12}, "in_equilibrium_with": ["solid CdS from the Materials Project", "solid Cu₅Ge₂S₇ (structure by analogy)"], "adds_to_formation_energy_eV": 0.24}, "unpaired_electrons": {"+2": 1, "+1": 0}}, "structure": {"cell": {"a": 7.698, "b": 6.536, "c": 6.293}, "sites": [["Cu", "4b", 0.2494, 0.172, 0], ["Cd", "2a", 0, 0.3423, 0.498], ["Ge", "2a", 0, 0.6776, 0.9958], ["S", "2a", 0, 0.3451, 0.9027], ["S", "2a", 0, 0.7047, 0.3523], ["S", "4b", 0.2304, 0.8449, 0.863]], "relaxed_in": "r²SCAN", "starting_structure": "a measured one from the Crystallography Open Database"}, "ground_state": {"method": "r²SCAN", "program": "our DFT code", "energy_above_hull_meV_per_atom": 0, "magnetic_order": "none"}, "notes_on_the_results": {"notes": ["Aligned by the mean electrostatic potential, HSE06's valence-band top lies 0.69 eV below r²SCAN's, and its conduction-band bottom 0.16 eV above r²SCAN's, whose gap is 0.83 eV with the supercell's settings. Unless it is said below, a deep level stays put while those edges move, so its depth changes by that edge's shift.", "The level (+1/0) is shallow: no supercell had that charge, and a hydrogen-like model with a calculated band mass of 0.17 free-electron masses binds it by roughly 0.022 eV.", "At a charge of +2, with one unpaired electron and 65% of the atoms' spin on one Ge and four S, it has 4 S at 2.44 to 2.51 Å, where Cu had 4 S at 2.30 Å. At a charge of +1, it has 4 S at 2.51 to 2.61 Å, where Cu had 4 S at 2.30 Å.", "No run was made at a charge of 0, so a deeper state there isn't ruled out. No run was made at a negative charge, since the search stops where PBEsol shows no level of the defect's own for more electrons, so such a state isn't ruled out. That near the valence-band top, and at so high a charge, (+2/+1) may not lie in the gap at all, given the error of the correction for the cell's size.", "At a charge of +3, where it isn't stable, the last carriers may be the band's own, which only so small a cell holds near the defect. The size correction reaches 1.6 eV, so the energy at a charge of +3 is less sure. The level (+2/+1) lies inside r²SCAN's own valence band, and would leave the gap if it moved with that edge to HSE06's. Only the nearest neighbours are listed, so longer bonds may be left out."]}, "run_times": {"this_property": ["Our DFT code, r²SCAN single point (16 atoms, 36 k-points): 9 s on 4 vCPUs (AMD EPYC).", "Our DFT code, HSE06 single point (16 atoms, 54 k-points): 75 s on 16 vCPUs (AMD EPYC).", "Our DFT code, r²SCAN single point with band energies (16 atoms, 64 k-points, bands at 4 k-points): 14 s on 4 vCPUs (AMD EPYC).", "Our DFT code, r²SCAN DFPT Γ-point phonons, permittivity and Born charges with their ground state (16 atoms, 72 k-points, 504-point k-mesh for the density and further k-points of its own for the field's response): 3.0 min on 16 vCPUs (AMD EPYC).", "pydefect, finite-size charge corrections, 12 runs: 1 to 3 s each on 4 vCPUs (Intel Xeon), summing to 24 s.", "Its runs, timed or not, include those on the perfect crystal, and any on an element, but not those behind its hull of competing phases."]}}